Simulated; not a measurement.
{"formula": "Sc2(SO3)3", "space_group": "P6_3/m", "property": "spin–orbit splittings at the band edges", "method": {"name": "r²SCAN with spin–orbit coupling", "program": "dft", "known_error": "In our tests on 11 semiconductors with no atom heavier than tellurium, r²SCAN's split-off energies were typically 5% under the measured ones (in Carrier and Wei, arXiv:cond-mat/0403409), while its gaps are usually too narrow, and its spin splittings have had only one test against measurement (Sakano et al., arXiv:1205.3005)."}, "notes": ["The bands, and so the gap, were made self-consistent with spin–orbit coupling, with no atom moved.", "The crystal has an inversion, which with time reversal keeps every level twofold, so no band's spins are split.", "Coordinates of k are in the reciprocal axes of the conventional cell.", "The remaining notes are on the crystal's structure and ground state.", "The gap in r²SCAN is typically 20 to 30% too narrow, by our tests."], "values": {"r²SCAN_gap_without_the_coupling_eV": 3.84, "r²SCAN_gap_with_the_coupling_eV": 3.84, "valence_top_at": "near k = (0.42, 0.17, 0)", "conduction_bottom_at": "Γ", "valence_spin_splitting_meV": 0, "valence_spin_splitting_coefficient_α_eV_Å": 0, "conduction_spin_splitting_meV": 0, "conduction_spin_splitting_coefficient_α_eV_Å": 0}, "structure": {"cell": {"a": 8.07, "c": 7.599}, "sites": [["Sc", "4f", "1/3", "2/3", 0.0425], ["S", "6h", 0.3162, 0.0345, 0.25], ["O", "6h", 0.1306, 0.4973, 0.25], ["O", "12i", 0.1516, 0.7259, 0.5903]], "relaxed_in": "r²SCAN", "starting_structure": "a guess, made by putting other elements into another crystal's structure, and relaxing or resizing it with learned potentials"}, "ground_state": {"method": "r²SCAN", "program": "dft", "energy_above_hull_meV_per_atom": 107, "magnetic_order": "none"}, "notes_on_the_results": {"notes": ["Without the coupling, neither edge is a threefold level that lies clear of the other bands, so no split-off energy is given."]}, "run_times": {"this_property": ["r²SCAN+SOC single point with band energies (28 atoms, 3×3×3 k-mesh, with a search for the band edges over many further k-points): 14 s on 16 vCPUs (AMD EPYC)."]}}